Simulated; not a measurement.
{"material": "amorphous Ho₀.₆Dy₀.₄O₁.₅ on GaN", "family": "amorphous insulators on GaN and silicon carbide", "design": {"channel": "GaN", "host": "Ho", "guest": "Dy", "share": 0.4, "nitrogen": 0}, "what": "one periodic stack of amorphous Ho₀.₆Dy₀.₄O₁.₅ and GaN(0001), with two interfaces", "formula": "Dy16Ga120Ho24H18N120O69", "method": "Quenched from the melt with the learned potential PET-MAD, and partly relaxed in r²SCAN (our DFT code) with the channel's inner planes held. The barriers use this stack's line-up, HSE06 edges for the channel, and dielectric-dependent PBE0 edges for the vibrating glass. The channel is two mirrored halves, whose backs are capped with hydrogen and face each other across a gap.", "check_against_measurements": {"summary": "Barriers for holes were compared with 18 photoemission values from three groups, mostly of simple oxides on GaN. A change of insulator within one group's values was 0.63 eV off, against 1.03 eV for predicting no change, but among the metal oxides alone it was hardly better than predicting no change. Barriers for electrons failed the same check (1.6 eV off, no better than no change), and oxynitrides, the interface's own dipole and the other properties are unchecked.", "properties": {"barrier for holes": {"bar": "missed, with an error in a change of 0.63 eV, where 0.5 was allowed and predicting no change gives 1.03", "least_change_taken_as_resolved": "0.65 eV"}}, "failed": {"barrier for electrons": "an error in a change of 1.63 eV, against a bar of 0.50 and 1.60 for predicting no change"}}, "known_limit": "Against 12 measured cases on GaN and SiC, ten of this method's conduction edges were within about 0.8 eV, as often high as low. MgO's was about 3 eV too low, and that of an oxide of Al and Ti 1.5 eV too high. So a change in the barrier for electrons between insulators was no better than predicting none. Where our DFT code holds a lanthanide's 4f shell in the core, it uses pslibrary's PAW files with an added f projector. That projector was set by agreement with VASP, so a repeat in VASP isn't wholly independent.", "caveats": ["The learned potential treated Dy as Y. DFT has Dy with its 4f shell in the core, so the edges leave out any 4f levels.", "The learned potential treated Ho as Y. DFT has Ho with its 4f shell in the core, so the edges leave out any 4f levels.", "By our own rule, a cell is partly crystallised if its cations' strongest Bragg peak is over half a perfect crystal's. Glassy ones have 0.15 to 0.4 of it, and some lie between.", "The hybrid's gaps of these glasses can miss those of real films by about 2 eV either way. Silica's is 9.9 eV against a measured 8.9 (Afanas'ev and Stesmans, 2000), and MgO's barriers on GaN are 2.3 eV for holes and 0.1 for electrons, against a measured 1.2 and 2.8 (Supardan and colleagues, 2019)."], "quench_ps": 13.8, "partly_crystallised": false, "strongest_bragg_peak_of_the_cations": 0.297, "barriers_ev": {"electrons": 0.798, "holes": 1.418}, "r2scan_gap_at_one_k_point_ev": 2.281, "largest_force_left_ev_angstrom": 0.08, "structure_from_learned_potential": {"lattice_angstrom": [[9.567, 5.524, 0.0], [-9.567, 5.524, 0.0], [0.0, 0.0, 45.762]], "sites_fractional": [["Ga", 0.0009, 0.5033, 0.6161], ["Ga", 0.1695, 0.8363, 0.6129], ["Ga", 0.0097, 0.0025, 0.6138], ["Ga", 0.1676, 0.3346, 0.6141], ["Ga", 0.3331, 0.6681, 0.6041], ["Ga", 0.3408, 0.1679, 0.6129], ["Ga", 0.4988, 0.5098, 0.6121], ["Ga", 0.6757, 0.8374, 0.6122], ["Ga", 0.5074, 0.0039, 0.6133], ["Ga", 0.6692, 0.3389, 0.6139], ["Ga", 0.83, 0.6647, 0.6149], ["Ga", 0.8416, 0.1714, 0.6146], ["N", 0.166, 0.668, 0.5987], ["N", 0.3387, 1.0, 0.5987], ["N", 0.1734, 0.1707, 0.5993], ["N", 0.3301, 0.4998, 0.5976], ["N", 0.5042, 0.8345, 0.5989], ["N", 0.5029, 0.3412, 0.5996], ["N", 0.6696, 0.6695, 0.5983], ["N", 0.8421, 0.006, 0.5994], ["N", 0.6732, 0.1719, 0.5999], ["N", 0.8364, 0.5027, 0.5997], ["N", 0.9995, 0.8312, 0.5997], ["N", 0.0035, 0.3384, 0.5999], ["Ga", 0.1636, 0.6663, 0.5556], ["Ga", 0.3339, 1.0, 0.5564], ["Ga", 0.1674, 0.1669, 0.5568], ["Ga", 0.3326, 0.4974, 0.555], ["Ga", 0.5026, 0.8357, 0.5554], ["Ga", 0.5007, 0.3341, 0.5568], ["Ga", 0.6678, 0.6669, 0.5562], ["Ga", 0.8356, 0.0019, 0.5567], ["Ga", 0.6685, 0.1682, 0.557], ["Ga", 0.8338, 0.5005, 0.5572], ["Ga", 0.999, 0.8328, 0.557], ["Ga", 0.0003, 0.3342, 0.5572], ["N", 0.0, 0.5, 0.5424], ["N", 0.1667, 0.8333, 0.5424], ["N", 0.0, 0.0, 0.5424], ["N", 0.1667, 0.3333, 0.5424], ["N", 0.3333, 0.6667, 0.5424], ["N", 0.3333, 0.1667, 0.5424], ["N", 0.5, 0.5, 0.5424], ["N", 0.6667, 0.8333, 0.5424], ["N", 0.5, 0.0, 0.5424], ["N", 0.6667, 0.3333, 0.5424], ["N", 0.8333, 0.6667, 0.5424], ["N", 0.8333, 0.1667, 0.5424], ["Ga", 0.0, 0.5, 0.4996], ["Ga", 0.1667, 0.8333, 0.4996], ["Ga", 0.0, 0.0, 0.4996], ["Ga", 0.1667, 0.3333, 0.4996], ["Ga", 0.3333, 0.6667, 0.4996], ["Ga", 0.3333, 0.1667, 0.4996], ["Ga", 0.5, 0.5, 0.4996], ["Ga", 0.6667, 0.8333, 0.4996], ["Ga", 0.5, 0.0, 0.4996], ["Ga", 0.6667, 0.3333, 0.4996], ["Ga", 0.8333, 0.6667, 0.4996], ["Ga", 0.8333, 0.1667, 0.4996], ["N", 0.1667, 0.6667, 0.4856], ["N", 0.3333, 1.0, 0.4856], ["N", 0.1667, 0.1667, 0.4856], ["N", 0.3333, 0.5, 0.4856], ["N", 0.5, 0.8333, 0.4856], ["N", 0.5, 0.3333, 0.4856], ["N", 0.6667, 0.6667, 0.4856], ["N", 0.8333, 1.0, 0.4856], ["N", 0.6667, 0.1667, 0.4856], ["N", 0.8333, 0.5, 0.4856], ["N", 0.0, 0.8333, 0.4856], ["N", 1.0, 0.3333, 0.4856], ["Ga", 0.1667, 0.6667, 0.4429], ["Ga", 0.3333, 1.0, 0.4429], ["Ga", 0.1667, 0.1667, 0.4429], ["Ga", 0.3333, 0.5, 0.4429], ["Ga", 0.5, 0.8333, 0.4429], ["Ga", 0.5, 0.3333, 0.4429], ["Ga", 0.6667, 0.6667, 0.4429], ["Ga", 0.8333, 1.0, 0.4429], ["Ga", 0.6667, 0.1667, 0.4429], ["Ga", 0.8333, 0.5, 0.4429], ["Ga", 0.0, 0.8333, 0.4429], ["Ga", 1.0, 0.3333, 0.4429], ["N", 0.0, 0.5, 0.4289], ["N", 0.1667, 0.8333, 0.4289], ["N", 0.0, 0.0, 0.4289], ["N", 0.1667, 0.3333, 0.4289], ["N", 0.3333, 0.6667, 0.4289], ["N", 0.3333, 0.1667, 0.4289], ["N", 0.5, 0.5, 0.4289], ["N", 0.6667, 0.8333, 0.4289], ["N", 0.5, 0.0, 0.4289], ["N", 0.6667, 0.3333, 0.4289], ["N", 0.8333, 0.6667, 0.4289], ["N", 0.8333, 0.1667, 0.4289], ["Ga", 0.0, 0.5, 0.3861], ["Ga", 0.1667, 0.8333, 0.3861], ["Ga", 0.0, 0.0, 0.3861], ["Ga", 0.1667, 0.3333, 0.3861], ["Ga", 0.3333, 0.6667, 0.3861], ["Ga", 0.3333, 0.1667, 0.3861], ["Ga", 0.5, 0.5, 0.3861], ["Ga", 0.6667, 0.8333, 0.3861], ["Ga", 0.5, 0.0, 0.3861], ["Ga", 0.6667, 0.3333, 0.3861], ["Ga", 0.8333, 0.6667, 0.3861], ["Ga", 0.8333, 0.1667, 0.3861], ["N", 0.1667, 0.6667, 0.3721], ["N", 0.3333, 1.0, 0.3721], ["N", 0.1667, 0.1667, 0.3721], ["N", 0.3333, 0.5, 0.3721], ["N", 0.5, 0.8333, 0.3721], ["N", 0.5, 0.3333, 0.3721], ["N", 0.6667, 0.6667, 0.3721], ["N", 0.8333, 1.0, 0.3721], ["N", 0.6667, 0.1667, 0.3721], ["N", 0.8333, 0.5, 0.3721], ["N", 0.0, 0.8333, 0.3721], ["N", 1.0, 0.3333, 0.3721], ["H", 0.3333, 1.0, 0.3498], ["H", 0.1667, 0.1667, 0.3498], ["H", 0.3333, 0.5, 0.3498], ["H", 0.5, 0.8333, 0.3498], ["H", 0.6667, 0.6667, 0.3498], ["H", 0.6667, 0.1667, 0.3498], ["H", 0.8333, 0.5, 0.3498], ["H", 0.0, 0.8333, 0.3498], ["H", 1.0, 0.3333, 0.3498], ["Ga", 0.9913, 0.4921, 0.0021], ["Ga", 0.161, 0.8217, 0.9989], ["Ga", 0.0005, 0.9998, 0.0004], ["Ga", 0.1699, 0.3448, 0.0004], ["Ga", 0.3426, 0.6712, 0.0017], ["Ga", 0.3286, 0.1648, 0.9995], ["Ga", 0.4977, 0.4951, 0.0014], ["Ga", 0.6668, 0.8326, 0.0002], ["Ga", 0.4912, 0.9988, 0.9974], ["Ga", 0.6622, 0.3304, 0.0], ["Ga", 0.8289, 0.6606, 0.9985], ["Ga", 0.8276, 0.163, 0.9998], ["N", 0.1658, 0.6595, 0.0139], ["N", 0.3249, 0.9942, 0.0131], ["N", 0.1647, 0.171, 0.0133], ["N", 0.3359, 0.5025, 0.0155], ["N", 0.5043, 0.8409, 0.0143], ["N", 0.4954, 0.3276, 0.0148], ["N", 0.666, 0.6649, 0.0137], ["N", 0.8334, 0.9991, 0.014], ["N", 0.6612, 0.1626, 0.0131], ["N", 0.8279, 0.4979, 0.0147], ["N", 0.9971, 0.8293, 0.0127], ["N", 0.9948, 0.3273, 0.0146], ["Ga", 0.1668, 0.6661, 0.0567], ["Ga", 0.3327, 0.9992, 0.056], ["Ga", 0.1668, 0.1676, 0.0563], ["Ga", 0.3337, 0.5002, 0.0574], ["Ga", 0.5012, 0.8353, 0.0567], ["Ga", 0.4995, 0.3323, 0.0569], ["Ga", 0.6671, 0.6666, 0.0564], ["Ga", 0.8334, 0.0001, 0.0566], ["Ga", 0.6656, 0.1657, 0.0561], ["Ga", 0.8322, 0.4999, 0.057], ["Ga", 0.9997, 0.8324, 0.0561], ["Ga", 0.9993, 0.332, 0.057], ["N", 0.0, 0.5, 0.0707], ["N", 0.1667, 0.8333, 0.0707], ["N", 0.0, 0.0, 0.0707], ["N", 0.1667, 0.3333, 0.0707], ["N", 0.3333, 0.6667, 0.0707], ["N", 0.3333, 0.1667, 0.0707], ["N", 0.5, 0.5, 0.0707], ["N", 0.6667, 0.8333, 0.0707], ["N", 0.5, 0.0, 0.0707], ["N", 0.6667, 0.3333, 0.0707], ["N", 0.8333, 0.6667, 0.0707], ["N", 0.8333, 0.1667, 0.0707], ["Ga", 0.0, 0.5, 0.1135], ["Ga", 0.1667, 0.8333, 0.1135], ["Ga", 0.0, 0.0, 0.1135], ["Ga", 0.1667, 0.3333, 0.1135], ["Ga", 0.3333, 0.6667, 0.1135], ["Ga", 0.3333, 0.1667, 0.1135], ["Ga", 0.5, 0.5, 0.1135], ["Ga", 0.6667, 0.8333, 0.1135], ["Ga", 0.5, 0.0, 0.1135], ["Ga", 0.6667, 0.3333, 0.1135], ["Ga", 0.8333, 0.6667, 0.1135], ["Ga", 0.8333, 0.1667, 0.1135], ["N", 0.1667, 0.6667, 0.1275], ["N", 0.3333, 1.0, 0.1275], ["N", 0.1667, 0.1667, 0.1275], ["N", 0.3333, 0.5, 0.1275], ["N", 0.5, 0.8333, 0.1275], ["N", 0.5, 0.3333, 0.1275], ["N", 0.6667, 0.6667, 0.1275], ["N", 0.8333, 1.0, 0.1275], ["N", 0.6667, 0.1667, 0.1275], ["N", 0.8333, 0.5, 0.1275], ["N", 0.0, 0.8333, 0.1275], ["N", 1.0, 0.3333, 0.1275], ["Ga", 0.1667, 0.6667, 0.1703], ["Ga", 0.3333, 1.0, 0.1703], ["Ga", 0.1667, 0.1667, 0.1703], ["Ga", 0.3333, 0.5, 0.1703], ["Ga", 0.5, 0.8333, 0.1703], ["Ga", 0.5, 0.3333, 0.1703], ["Ga", 0.6667, 0.6667, 0.1703], ["Ga", 0.8333, 1.0, 0.1703], ["Ga", 0.6667, 0.1667, 0.1703], ["Ga", 0.8333, 0.5, 0.1703], ["Ga", 0.0, 0.8333, 0.1703], ["Ga", 1.0, 0.3333, 0.1703], ["N", 0.0, 0.5, 0.1842], ["N", 0.1667, 0.8333, 0.1842], ["N", 0.0, 0.0, 0.1842], ["N", 0.1667, 0.3333, 0.1842], ["N", 0.3333, 0.6667, 0.1842], ["N", 0.3333, 0.1667, 0.1842], ["N", 0.5, 0.5, 0.1842], ["N", 0.6667, 0.8333, 0.1842], ["N", 0.5, 0.0, 0.1842], ["N", 0.6667, 0.3333, 0.1842], ["N", 0.8333, 0.6667, 0.1842], ["N", 0.8333, 0.1667, 0.1842], ["Ga", 0.0, 0.5, 0.227], ["Ga", 0.1667, 0.8333, 0.227], ["Ga", 0.0, 0.0, 0.227], ["Ga", 0.1667, 0.3333, 0.227], ["Ga", 0.3333, 0.6667, 0.227], ["Ga", 0.3333, 0.1667, 0.227], ["Ga", 0.5, 0.5, 0.227], ["Ga", 0.6667, 0.8333, 0.227], ["Ga", 0.5, 0.0, 0.227], ["Ga", 0.6667, 0.3333, 0.227], ["Ga", 0.8333, 0.6667, 0.227], ["Ga", 0.8333, 0.1667, 0.227], ["N", 0.1667, 0.6667, 0.241], ["N", 0.3333, 1.0, 0.241], ["N", 0.1667, 0.1667, 0.241], ["N", 0.3333, 0.5, 0.241], ["N", 0.5, 0.8333, 0.241], ["N", 0.5, 0.3333, 0.241], ["N", 0.6667, 0.6667, 0.241], ["N", 0.8333, 1.0, 0.241], ["N", 0.6667, 0.1667, 0.241], ["N", 0.8333, 0.5, 0.241], ["N", 0.0, 0.8333, 0.241], ["N", 1.0, 0.3333, 0.241], ["H", 0.3333, 1.0, 0.2633], ["H", 0.1667, 0.1667, 0.2633], ["H", 0.3333, 0.5, 0.2633], ["H", 0.5, 0.8333, 0.2633], ["H", 0.6667, 0.6667, 0.2633], ["H", 0.6667, 0.1667, 0.2633], ["H", 0.8333, 0.5, 0.2633], ["H", 0.0, 0.8333, 0.2633], ["H", 1.0, 0.3333, 0.2633], ["O", 0.6968, 0.7194, 0.8156], ["O", 0.4267, 0.8642, 0.8274], ["Ho", 0.8642, 0.9958, 0.6792], ["O", 0.0534, 0.9074, 0.9026], ["Ho", 0.4194, 0.1786, 0.7403], ["O", 0.202, 0.2979, 0.8481], ["O", 0.823, 0.1492, 0.9582], ["O", 0.024, 0.6441, 0.7193], ["O", 0.6621, 0.3439, 0.6544], ["O", 0.1775, 0.6223, 0.8519], ["O", 0.826, 0.6507, 0.9571], ["Ho", 0.8487, 0.487, 0.7454], ["O", 0.9826, 0.1924, 0.8942], ["O", 0.3336, 0.1948, 0.8959], ["Ho", 0.0694, 0.7383, 0.8736], ["Ho", 0.1178, 0.0875, 0.8704], ["O", 0.5761, 0.6201, 0.7104], ["Ho", 0.6557, 0.2347, 0.7958], ["O", 0.5278, 0.1079, 0.7111], ["Dy", 0.0764, 0.025, 0.7414], ["O", 0.1756, 0.3394, 0.6541], ["O", 0.9378, 0.3906, 0.7728], ["Dy", 0.2221, 0.6851, 0.7383], ["O", 0.9221, 0.3493, 0.8484], ["O", 0.3305, 0.91, 0.7563], ["O", 0.4172, 0.3341, 0.7064], ["Dy", 0.3503, 0.9703, 0.6792], ["O", 0.8528, 0.3154, 0.7137], ["O", 0.2636, 0.0554, 0.8418], ["Dy", 0.022, 0.1968, 0.9411], ["O", 0.6824, 0.9266, 0.7099], ["Dy", 0.4302, 0.6817, 0.8036], ["Ho", 0.459, 0.1049, 0.87], ["Dy", 0.7449, 0.4092, 0.859], ["O", 0.8353, 0.6303, 0.8774], ["O", 0.9709, 0.4758, 0.9623], ["Ho", 0.73, 0.7859, 0.7407], ["Ho", 0.4128, 0.4232, 0.8676], ["O", 0.9102, 0.8577, 0.7097], ["Ho", 0.7958, 0.1119, 0.8607], ["O", 0.5393, 0.3792, 0.8388], ["Ho", 0.1056, 0.4275, 0.8758], ["O", 0.013, 0.5174, 0.6557], ["O", 0.8921, 0.9641, 0.8476], ["Ho", 0.8984, 0.1993, 0.749], ["O", 0.374, 0.6897, 0.9619], ["O", 0.5969, 0.9985, 0.8867], ["O", 0.8607, 0.1805, 0.6558], ["Dy", 0.7112, 0.7315, 0.8642], ["O", 0.0346, 0.0048, 0.6539], ["O", 0.6578, 0.3346, 0.9602], ["O", 0.1313, 0.9973, 0.7872], ["Ho", 0.8254, 0.4765, 0.9323], ["Dy", 0.6374, 0.519, 0.7962], ["Dy", 0.4894, 0.322, 0.9328], ["O", 0.5076, 0.7401, 0.7589], ["O", 0.2556, 0.2379, 0.7562], ["Dy", 0.6386, 0.9916, 0.9345], ["O", 0.6915, 0.8226, 0.9049], ["O", 0.4873, 0.4799, 0.9617], ["O", 0.4728, 0.9983, 0.9564], ["Ho", 0.2526, 0.9713, 0.9331], ["O", 0.815, 0.6701, 0.7661], ["O", 0.2987, 0.886, 0.892], ["Ho", 0.9923, 0.7487, 0.6809], ["O", 0.8842, 0.9825, 0.7659], ["Ho", 0.2711, 0.9067, 0.8029], ["O", 0.4311, 0.1501, 0.7904], ["Dy", 0.3982, 0.7714, 0.8708], ["O", 0.6257, 0.3673, 0.7575], ["O", 0.8056, 0.6463, 0.6553], ["O", 0.6939, 0.1049, 0.7674], ["Ho", 0.5032, 0.6382, 0.9336], ["Dy", 0.5329, 0.9436, 0.7403], ["Ho", 0.6918, 0.1962, 0.6782], ["O", 0.4167, 0.4719, 0.7891], ["O", 0.6759, 0.8333, 0.9596], ["Dy", 0.5171, 0.7429, 0.6807], ["O", 0.6889, 0.8505, 0.6516], ["Dy", 0.8629, 0.8295, 0.9328], ["O", 0.5295, 0.0031, 0.653], ["Ho", 0.9203, 0.8575, 0.8041], ["O", 0.1676, 0.3848, 0.9604], ["O", 0.3183, 0.1581, 0.9593], ["Ho", 0.0267, 0.5367, 0.8125], ["Ho", 0.2219, 0.1952, 0.6788], ["O", 0.0039, 0.0068, 0.9592], ["O", 0.0439, 0.7517, 0.8241], ["O", 0.0194, 0.5427, 0.9033], ["Ho", 0.5931, 0.4799, 0.6769], ["O", 0.4797, 0.6399, 0.8519], ["O", 0.2192, 0.4962, 0.7197], ["Ho", 0.0513, 0.3897, 0.6845], ["O", 0.1538, 0.7874, 0.9586], ["O", 0.6423, 0.2986, 0.8993], ["Dy", 0.29, 0.2227, 0.8041], ["O", 0.2287, 0.0332, 0.709], ["O", 0.4847, 0.5504, 0.651], ["Dy", 0.3778, 0.4633, 0.7392], ["O", 0.1727, 0.8279, 0.6528], ["O", 0.3756, 0.8017, 0.7027], ["O", 0.3043, 0.5709, 0.9036], ["O", 0.5537, 0.5131, 0.9032], ["O", 0.2212, 0.6515, 0.7869], ["O", 0.3561, 0.1551, 0.6524], ["Ho", 0.1731, 0.5949, 0.9418], ["O", 0.6471, 0.1784, 0.8416], ["O", 0.0256, 0.1682, 0.7107], ["O", 0.7934, 0.4618, 0.8114]]}, "structure_after_r2scan": {"lattice_angstrom": [[9.567, 5.524, 0.0], [-9.567, 5.524, 0.0], [0.0, 0.0, 45.762]], "sites_fractional": [["Ga", 0.0014, 0.5016, 0.6159], ["Ga", 0.1688, 0.8348, 0.6135], ["Ga", 0.0087, 0.0013, 0.6147], ["Ga", 0.1668, 0.3335, 0.6143], ["Ga", 0.3329, 0.6676, 0.6046], ["Ga", 0.3398, 0.1671, 0.6132], ["Ga", 0.499, 0.5091, 0.6127], ["Ga", 0.6752, 0.8368, 0.613], ["Ga", 0.5072, 0.0039, 0.6135], ["Ga", 0.6688, 0.339, 0.6143], ["Ga", 0.8308, 0.6643, 0.6156], ["Ga", 0.8412, 0.1712, 0.615], ["N", 0.1661, 0.6677, 0.5987], ["N", 0.3381, 0.9994, 0.5989], ["N", 0.1721, 0.169, 0.5997], ["N", 0.3304, 0.4992, 0.598], ["N", 0.5044, 0.8346, 0.5992], ["N", 0.5025, 0.3405, 0.5999], ["N", 0.6699, 0.6693, 0.5988], ["N", 0.8417, 0.0055, 0.5999], ["N", 0.6732, 0.1723, 0.6002], ["N", 0.8363, 0.5024, 0.6], ["N", 0.9994, 0.831, 0.6001], ["N", 0.0033, 0.3367, 0.5997], ["Ga", 0.1637, 0.6664, 0.5558], ["Ga", 0.3338, 0.9999, 0.5566], ["Ga", 0.1671, 0.1667, 0.557], ["Ga", 0.3326, 0.4973, 0.5553], ["Ga", 0.5027, 0.8357, 0.5557], ["Ga", 0.5006, 0.3341, 0.557], ["Ga", 0.6681, 0.667, 0.5566], ["Ga", 0.8357, 0.0019, 0.5571], ["Ga", 0.6686, 0.1685, 0.5572], ["Ga", 0.8337, 0.5006, 0.5574], ["Ga", 0.9989, 0.8327, 0.5573], ["Ga", 0.0002, 0.3339, 0.5572], ["N", 0.0, 0.5, 0.5424], ["N", 0.1667, 0.8333, 0.5424], ["N", 0.0, 0.0, 0.5424], ["N", 0.1667, 0.3333, 0.5424], ["N", 0.3333, 0.6667, 0.5424], ["N", 0.3333, 0.1667, 0.5424], ["N", 0.5, 0.5, 0.5424], ["N", 0.6667, 0.8333, 0.5424], ["N", 0.5, 0.0, 0.5424], ["N", 0.6667, 0.3333, 0.5424], ["N", 0.8333, 0.6667, 0.5424], ["N", 0.8333, 0.1667, 0.5424], ["Ga", 0.0, 0.5, 0.4996], ["Ga", 0.1667, 0.8333, 0.4996], ["Ga", 0.0, 0.0, 0.4996], ["Ga", 0.1667, 0.3333, 0.4996], ["Ga", 0.3333, 0.6667, 0.4996], ["Ga", 0.3333, 0.1667, 0.4996], ["Ga", 0.5, 0.5, 0.4996], ["Ga", 0.6667, 0.8333, 0.4996], ["Ga", 0.5, 0.0, 0.4996], ["Ga", 0.6667, 0.3333, 0.4996], ["Ga", 0.8333, 0.6667, 0.4996], ["Ga", 0.8333, 0.1667, 0.4996], ["N", 0.1667, 0.6667, 0.4856], ["N", 0.3333, 1.0, 0.4856], ["N", 0.1667, 0.1667, 0.4856], ["N", 0.3333, 0.5, 0.4856], ["N", 0.5, 0.8333, 0.4856], ["N", 0.5, 0.3333, 0.4856], ["N", 0.6667, 0.6667, 0.4856], ["N", 0.8333, 1.0, 0.4856], ["N", 0.6667, 0.1667, 0.4856], ["N", 0.8333, 0.5, 0.4856], ["N", 0.0, 0.8333, 0.4856], ["N", 1.0, 0.3333, 0.4856], ["Ga", 0.1667, 0.6667, 0.4429], ["Ga", 0.3333, 1.0, 0.4429], ["Ga", 0.1667, 0.1667, 0.4429], ["Ga", 0.3333, 0.5, 0.4429], ["Ga", 0.5, 0.8333, 0.4429], ["Ga", 0.5, 0.3333, 0.4429], ["Ga", 0.6667, 0.6667, 0.4429], ["Ga", 0.8333, 1.0, 0.4429], ["Ga", 0.6667, 0.1667, 0.4429], ["Ga", 0.8333, 0.5, 0.4429], ["Ga", 0.0, 0.8333, 0.4429], ["Ga", 1.0, 0.3333, 0.4429], ["N", 0.0, 0.5, 0.4289], ["N", 0.1667, 0.8333, 0.4289], ["N", 0.0, 0.0, 0.4289], ["N", 0.1667, 0.3333, 0.4289], ["N", 0.3333, 0.6667, 0.4289], ["N", 0.3333, 0.1667, 0.4289], ["N", 0.5, 0.5, 0.4289], ["N", 0.6667, 0.8333, 0.4289], ["N", 0.5, 0.0, 0.4289], ["N", 0.6667, 0.3333, 0.4289], ["N", 0.8333, 0.6667, 0.4289], ["N", 0.8333, 0.1667, 0.4289], ["Ga", 0.0, 0.5, 0.3861], ["Ga", 0.1667, 0.8333, 0.3861], ["Ga", 0.0, 0.0, 0.3861], ["Ga", 0.1667, 0.3333, 0.3861], ["Ga", 0.3333, 0.6667, 0.3861], ["Ga", 0.3333, 0.1667, 0.3861], ["Ga", 0.5, 0.5, 0.3861], ["Ga", 0.6667, 0.8333, 0.3861], ["Ga", 0.5, 0.0, 0.3861], ["Ga", 0.6667, 0.3333, 0.3861], ["Ga", 0.8333, 0.6667, 0.3861], ["Ga", 0.8333, 0.1667, 0.3861], ["N", 0.1667, 0.6667, 0.3721], ["N", 0.3333, 1.0, 0.3721], ["N", 0.1667, 0.1667, 0.3721], ["N", 0.3333, 0.5, 0.3721], ["N", 0.5, 0.8333, 0.3721], ["N", 0.5, 0.3333, 0.3721], ["N", 0.6667, 0.6667, 0.3721], ["N", 0.8333, 1.0, 0.3721], ["N", 0.6667, 0.1667, 0.3721], ["N", 0.8333, 0.5, 0.3721], ["N", 0.0, 0.8333, 0.3721], ["N", 1.0, 0.3333, 0.3721], ["H", 0.3333, 1.0, 0.3498], ["H", 0.1667, 0.1667, 0.3498], ["H", 0.3333, 0.5, 0.3498], ["H", 0.5, 0.8333, 0.3498], ["H", 0.6667, 0.6667, 0.3498], ["H", 0.6667, 0.1667, 0.3498], ["H", 0.8333, 0.5, 0.3498], ["H", 0.0, 0.8333, 0.3498], ["H", 1.0, 0.3333, 0.3498], ["Ga", 0.9912, 0.4923, 0.0014], ["Ga", 0.162, 0.8228, 0.9984], ["Ga", 0.0002, 0.0002, 0.0002], ["Ga", 0.1697, 0.3453, 0.0], ["Ga", 0.3424, 0.6712, 0.0012], ["Ga", 0.3286, 0.1646, 0.9991], ["Ga", 0.4975, 0.4953, 0.0009], ["Ga", 0.6665, 0.8323, 1.0], ["Ga", 0.4917, 0.9991, 0.997], ["Ga", 0.6626, 0.3311, 0.9995], ["Ga", 0.8294, 0.6614, 0.9984], ["Ga", 0.8277, 0.163, 0.9996], ["N", 0.1657, 0.6599, 0.0135], ["N", 0.3257, 0.9947, 0.0129], ["N", 0.1649, 0.1715, 0.0129], ["N", 0.3359, 0.5027, 0.0152], ["N", 0.5042, 0.8408, 0.0141], ["N", 0.4958, 0.3279, 0.0144], ["N", 0.666, 0.6648, 0.0136], ["N", 0.8332, 0.9991, 0.0139], ["N", 0.6616, 0.1633, 0.0128], ["N", 0.8284, 0.4984, 0.0144], ["N", 0.9979, 0.8301, 0.0124], ["N", 0.9946, 0.3279, 0.0144], ["Ga", 0.1668, 0.666, 0.0564], ["Ga", 0.3327, 0.9992, 0.0558], ["Ga", 0.1669, 0.1678, 0.0561], ["Ga", 0.3337, 0.5003, 0.0572], ["Ga", 0.5011, 0.8354, 0.0565], ["Ga", 0.4995, 0.3324, 0.0566], ["Ga", 0.667, 0.6666, 0.0563], ["Ga", 0.8333, 0.0001, 0.0565], ["Ga", 0.6655, 0.1658, 0.0559], ["Ga", 0.8322, 0.5, 0.0567], ["Ga", 0.9997, 0.8325, 0.0559], ["Ga", 0.9992, 0.3321, 0.0568], ["N", 0.0, 0.5, 0.0707], ["N", 0.1667, 0.8333, 0.0707], ["N", 0.0, 0.0, 0.0707], ["N", 0.1667, 0.3333, 0.0707], ["N", 0.3333, 0.6667, 0.0707], ["N", 0.3333, 0.1667, 0.0707], ["N", 0.5, 0.5, 0.0707], ["N", 0.6667, 0.8333, 0.0707], ["N", 0.5, 0.0, 0.0707], ["N", 0.6667, 0.3333, 0.0707], ["N", 0.8333, 0.6667, 0.0707], ["N", 0.8333, 0.1667, 0.0707], ["Ga", 0.0, 0.5, 0.1135], ["Ga", 0.1667, 0.8333, 0.1135], ["Ga", 0.0, 0.0, 0.1135], ["Ga", 0.1667, 0.3333, 0.1135], ["Ga", 0.3333, 0.6667, 0.1135], ["Ga", 0.3333, 0.1667, 0.1135], ["Ga", 0.5, 0.5, 0.1135], ["Ga", 0.6667, 0.8333, 0.1135], ["Ga", 0.5, 0.0, 0.1135], ["Ga", 0.6667, 0.3333, 0.1135], ["Ga", 0.8333, 0.6667, 0.1135], ["Ga", 0.8333, 0.1667, 0.1135], ["N", 0.1667, 0.6667, 0.1275], ["N", 0.3333, 1.0, 0.1275], ["N", 0.1667, 0.1667, 0.1275], ["N", 0.3333, 0.5, 0.1275], ["N", 0.5, 0.8333, 0.1275], ["N", 0.5, 0.3333, 0.1275], ["N", 0.6667, 0.6667, 0.1275], ["N", 0.8333, 1.0, 0.1275], ["N", 0.6667, 0.1667, 0.1275], ["N", 0.8333, 0.5, 0.1275], ["N", 0.0, 0.8333, 0.1275], ["N", 1.0, 0.3333, 0.1275], ["Ga", 0.1667, 0.6667, 0.1703], ["Ga", 0.3333, 1.0, 0.1703], ["Ga", 0.1667, 0.1667, 0.1703], ["Ga", 0.3333, 0.5, 0.1703], ["Ga", 0.5, 0.8333, 0.1703], ["Ga", 0.5, 0.3333, 0.1703], ["Ga", 0.6667, 0.6667, 0.1703], ["Ga", 0.8333, 1.0, 0.1703], ["Ga", 0.6667, 0.1667, 0.1703], ["Ga", 0.8333, 0.5, 0.1703], ["Ga", 0.0, 0.8333, 0.1703], ["Ga", 1.0, 0.3333, 0.1703], ["N", 0.0, 0.5, 0.1842], ["N", 0.1667, 0.8333, 0.1842], ["N", 0.0, 0.0, 0.1842], ["N", 0.1667, 0.3333, 0.1842], ["N", 0.3333, 0.6667, 0.1842], ["N", 0.3333, 0.1667, 0.1842], ["N", 0.5, 0.5, 0.1842], ["N", 0.6667, 0.8333, 0.1842], ["N", 0.5, 0.0, 0.1842], ["N", 0.6667, 0.3333, 0.1842], ["N", 0.8333, 0.6667, 0.1842], ["N", 0.8333, 0.1667, 0.1842], ["Ga", 0.0, 0.5, 0.227], ["Ga", 0.1667, 0.8333, 0.227], ["Ga", 0.0, 0.0, 0.227], ["Ga", 0.1667, 0.3333, 0.227], ["Ga", 0.3333, 0.6667, 0.227], ["Ga", 0.3333, 0.1667, 0.227], ["Ga", 0.5, 0.5, 0.227], ["Ga", 0.6667, 0.8333, 0.227], ["Ga", 0.5, 0.0, 0.227], ["Ga", 0.6667, 0.3333, 0.227], ["Ga", 0.8333, 0.6667, 0.227], ["Ga", 0.8333, 0.1667, 0.227], ["N", 0.1667, 0.6667, 0.241], ["N", 0.3333, 1.0, 0.241], ["N", 0.1667, 0.1667, 0.241], ["N", 0.3333, 0.5, 0.241], ["N", 0.5, 0.8333, 0.241], ["N", 0.5, 0.3333, 0.241], ["N", 0.6667, 0.6667, 0.241], ["N", 0.8333, 1.0, 0.241], ["N", 0.6667, 0.1667, 0.241], ["N", 0.8333, 0.5, 0.241], ["N", 0.0, 0.8333, 0.241], ["N", 1.0, 0.3333, 0.241], ["H", 0.3333, 1.0, 0.2633], ["H", 0.1667, 0.1667, 0.2633], ["H", 0.3333, 0.5, 0.2633], ["H", 0.5, 0.8333, 0.2633], ["H", 0.6667, 0.6667, 0.2633], ["H", 0.6667, 0.1667, 0.2633], ["H", 0.8333, 0.5, 0.2633], ["H", 0.0, 0.8333, 0.2633], ["H", 1.0, 0.3333, 0.2633], ["O", 0.7007, 0.7231, 0.8154], ["O", 0.4213, 0.8649, 0.8272], ["Ho", 0.8616, 0.9992, 0.68], ["O", 0.0539, 0.9095, 0.9022], ["Ho", 0.4209, 0.1829, 0.74], ["O", 0.2029, 0.302, 0.8495], ["O", 0.8228, 0.1469, 0.9581], ["O", 0.0193, 0.6495, 0.7188], ["O", 0.6595, 0.3442, 0.6549], ["O", 0.1771, 0.6232, 0.8514], ["O", 0.8274, 0.6528, 0.9568], ["Ho", 0.8471, 0.4897, 0.745], ["O", 0.9775, 0.1963, 0.8938], ["O", 0.3317, 0.1904, 0.8959], ["Ho", 0.0699, 0.7395, 0.8733], ["Ho", 0.1224, 0.0906, 0.87], ["O", 0.5784, 0.6218, 0.7112], ["Ho", 0.6552, 0.2388, 0.7955], ["O", 0.5266, 0.1089, 0.7111], ["Dy", 0.0761, 0.0314, 0.742], ["O", 0.1711, 0.3336, 0.6544], ["O", 0.9357, 0.3942, 0.7722], ["Dy", 0.2158, 0.6844, 0.7377], ["O", 0.9221, 0.3554, 0.8483], ["O", 0.3264, 0.9071, 0.7565], ["O", 0.4162, 0.3353, 0.7061], ["Dy", 0.3491, 0.9705, 0.6795], ["O", 0.8509, 0.3167, 0.7136], ["O", 0.2665, 0.0601, 0.8415], ["Dy", 0.0212, 0.1972, 0.9404], ["O", 0.6797, 0.926, 0.7103], ["Dy", 0.4235, 0.6815, 0.8033], ["Ho", 0.4604, 0.1062, 0.8701], ["Dy", 0.7436, 0.4124, 0.8585], ["O", 0.8365, 0.6347, 0.8767], ["O", 0.9713, 0.4793, 0.9616], ["Ho", 0.7303, 0.7907, 0.7417], ["Ho", 0.4148, 0.4301, 0.8667], ["O", 0.9074, 0.8655, 0.7107], ["Ho", 0.7972, 0.1178, 0.8608], ["O", 0.5398, 0.3845, 0.8382], ["Ho", 0.1058, 0.4307, 0.8756], ["O", 0.016, 0.5096, 0.655], ["O", 0.8941, 0.9674, 0.8476], ["Ho", 0.8946, 0.2039, 0.7487], ["O", 0.3722, 0.6872, 0.9616], ["O", 0.5983, 0.0028, 0.886], ["O", 0.858, 0.18, 0.6563], ["Dy", 0.714, 0.737, 0.8636], ["O", 0.0295, 0.0006, 0.655], ["O", 0.6601, 0.3389, 0.9597], ["O", 0.1325, 0.0023, 0.7874], ["Ho", 0.8264, 0.4808, 0.9319], ["Dy", 0.6383, 0.5238, 0.7957], ["Dy", 0.489, 0.3224, 0.9323], ["O", 0.5097, 0.7429, 0.7594], ["O", 0.2585, 0.2411, 0.7559], ["Dy", 0.6393, 0.9902, 0.934], ["O", 0.687, 0.8223, 0.9047], ["O", 0.4872, 0.4815, 0.9613], ["O", 0.4751, 0.9979, 0.9561], ["Ho", 0.2494, 0.9724, 0.9319], ["O", 0.8162, 0.6743, 0.7659], ["O", 0.2979, 0.8881, 0.8914], ["Ho", 0.9929, 0.7656, 0.6818], ["O", 0.8829, 0.9857, 0.7666], ["Ho", 0.2692, 0.91, 0.8027], ["O", 0.432, 0.1515, 0.7895], ["Dy", 0.3989, 0.7743, 0.8706], ["O", 0.6244, 0.3712, 0.7568], ["O", 0.8086, 0.649, 0.6562], ["O", 0.6919, 0.1088, 0.7672], ["Ho", 0.5011, 0.638, 0.9332], ["Dy", 0.5298, 0.9437, 0.7407], ["Ho", 0.6898, 0.1972, 0.6783], ["O", 0.4148, 0.4733, 0.7893], ["O", 0.6746, 0.8311, 0.9594], ["Dy", 0.5174, 0.7428, 0.6819], ["O", 0.6879, 0.8519, 0.6524], ["Dy", 0.8613, 0.83, 0.9324], ["O", 0.5289, 0.0067, 0.6532], ["Ho", 0.9206, 0.8627, 0.8041], ["O", 0.1644, 0.3853, 0.9602], ["O", 0.3189, 0.1567, 0.9589], ["Ho", 0.025, 0.5403, 0.8126], ["Ho", 0.2216, 0.1955, 0.6794], ["O", 0.0015, 0.0062, 0.9589], ["O", 0.0457, 0.7546, 0.8239], ["O", 0.0208, 0.5478, 0.9027], ["Ho", 0.5961, 0.4832, 0.6779], ["O", 0.481, 0.6434, 0.8513], ["O", 0.2189, 0.4971, 0.7192], ["Ho", 0.0495, 0.3857, 0.6847], ["O", 0.1574, 0.7904, 0.958], ["O", 0.6405, 0.3002, 0.8987], ["Dy", 0.2936, 0.2262, 0.804], ["O", 0.2254, 0.0331, 0.7091], ["O", 0.4865, 0.5488, 0.6518], ["Dy", 0.3785, 0.4657, 0.7392], ["O", 0.1702, 0.827, 0.6533], ["O", 0.3748, 0.8025, 0.7031], ["O", 0.304, 0.5752, 0.9033], ["O", 0.5505, 0.5127, 0.903], ["O", 0.2168, 0.6485, 0.7864], ["O", 0.3505, 0.1525, 0.6527], ["Ho", 0.1727, 0.5982, 0.9412], ["O", 0.647, 0.1826, 0.8411], ["O", 0.0223, 0.1708, 0.711], ["O", 0.7925, 0.464, 0.8106]]}, "definitions": "The barrier for holes is the channel's valence edge less the insulator's, and that for electrons is the insulator's conduction edge less the channel's. By our own rule, the glass's valence edge passes over one filled level for every 20 anions, which in oxides usually puts it 0.2 to 0.7 eV under the highest, and with nitrogen can put it further. Its conduction edge passes over up to as many empty levels that are spread over fewer than ten atoms.", "run_times": ["r²SCAN and HSE06 on the channel's crystal in our DFT code (4 atoms): 11 s on 16 vCPUs (Intel Xeon).", "melt, quench and vibrations of the glass with PET-MAD, 6 runs (100 atoms): 1,720 to 2,027 s each on 4 vCPUs (AMD EPYC).", "r²SCAN relaxation of the glass in our DFT code, 6 runs (100 atoms): 150 to 408 s each on 16 vCPUs (Intel Xeon).", "levels of the glass in our DFT code, once with HSE06 and twice with dielectric-dependent PBE0, 6 runs (100 atoms): 287 to 446 s each on 16 vCPUs (Intel Xeon).", "melt and quench of the insulator on the channel with PET-MAD, 10 runs (277 atoms): 789 to 1,380 s each on 16 vCPUs (AMD EPYC, Intel Xeon).", "r²SCAN relaxation of the stack in our DFT code, 10 runs (367 atoms): 320 to 744 s each on 16 vCPUs (AMD EPYC, Intel Xeon)."]}